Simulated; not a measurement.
{"formula": "Li2CuAs2", "space_group": "C2/m", "property": "band gap", "method": {"name": "HSE06, without phonons or spin–orbit coupling", "program": "dft", "known_error": "In our tests HSE06 closed several narrow gaps, of up to 0.3 eV, and an optical one of 0.75 eV. A zero can also be false where the real crystal has a lower symmetry."}, "structure": {"cell": {"a": 10.257, "b": 4.017, "c": 9.384, "beta": 120.95}, "sites": [["Li", "4i", 0.0052, 0, 0.182], ["Li", "4i", 0.1783, 0, 0.59], ["Cu", "4i", 0.2798, 0, 0.1224], ["As", "4i", 0.3633, 0, 0.9198], ["As", "4i", 0.48, 0, 0.6167]], "relaxed_in": "r²SCAN", "starting_structure": "a calculated one from the Alexandria database"}, "values": {"band_gap_eV": 0.0}, "ground_state": {"method": "r²SCAN", "program": "dft", "energy_above_hull_meV_per_atom": 7, "band_gap_eV": 0.0, "magnetic_order": "none"}, "run_times": {"this_property": ["HSE06 single point with band energies (10 atoms, 108 k-points, bands at 8 k-points): 52 s on 16 vCPUs (AMD EPYC)."]}}